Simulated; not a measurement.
{"formula": "Dy3Ni13B2", "space_group": "P6/mmm", "property": "core-level shift in X-ray photoemission", "of": {"line": "B 1s", "reference": "ZrB₂, in space group 191"}, "method": {"name": "r²SCAN without spin–orbit coupling, with a core electron lifted to the Fermi level on one atom in a supercell of 108 atoms, and the valence electrons relaxed (ΔSCF). Our own script subtracts the reference crystal's result", "program": "VASP 6.6.1", "known_error": "Our only tests on magnets were ten lines of Fe, Co, Ni, NiO, Co₃Sn₂S₂, CuBi₂O₄ and VN (to which r²SCAN gives moments), of which divalent Cu's lay 1.5 eV below the measured one, and the others from 0.7 below to 0.4 above, while in ionic oxides without moments most lines were about 1 eV too high."}, "notes": ["The spins were started in the crystal's antiferromagnetic order. The reference, ZrB₂, is calculated with no moments allowed, so any shift includes what the moments themselves do.", "A positive shift is a higher binding energy than the reference's. The initial-state part is from the level's depth in the ground state, and the screening part is positive where the hole is screened less well than in the reference. Satellites, vibrations and surfaces are left out.", "The level's depth is from the crystal's own cell, and the screening part from two runs of the supercell with the same settings, with the hole and without. There the hole's atom is a species of its own, and the others may have softer PAW files.", "The reference was calculated at its measured structure.", "The remaining notes are on the crystal's structure and ground state.", "Dy is calculated as trivalent, with its 4f electrons held in the core, so their moment and levels are left out. Its PAW file is pslibrary's, regenerated with an added f projector that was set by agreement with VASP."], "caution": "The crystal's structure or ground state is in some doubt; see the notes after the results.", "values": {"binding_energy_from_the_fermi_level_eV": 187.42, "binding_energy_shift_eV": -0.48, "initial_state_part_eV": -0.05, "screening_part_eV": -0.43, "counted_from": "the Fermi level", "reference_counted_from": "the Fermi level"}, "structure": {"cell": {"a": 4.895, "c": 10.793}, "sites": [["Dy", "1a", 0, 0, 0], ["Dy", "2e", 0, 0, 0.3274], ["Ni", "3g", 0.5, 0, 0.5], ["Ni", "4h", "1/3", "2/3", 0.3198], ["Ni", "6i", 0.5, 0, 0.134], ["B", "2c", "1/3", "2/3", 0]], "relaxed_in": "r²SCAN", "starting_structure": "a calculated one from the Materials Project"}, "ground_state": {"method": "r²SCAN", "program": "our DFT code", "energy_above_hull_meV_per_atom": 3, "magnetic_order_without_4f_moments": "antiferromagnetic", "kind_of_order_is_decided_in_this_method": false}, "notes_on_the_results": {"notes": ["The remaining notes are on the crystal's structure and ground state.", "The magnetic order is undecided, since the lowest states are too close to rank with confidence. DFT often gives a metal weak moments, outside its 4f shells, that the real one lacks, so this one's may not be real. In the real crystal, ordered 4f spins can induce such weak moments, and set their order."]}, "run_times": {"this_property": ["VASP, r²SCAN ground state with its core levels, 2 runs: 29 s (3 atoms, 8,379 k-points) and 70 min (36 atoms, 300 k-points, spin-polarised) on 16 vCPUs.", "VASP, r²SCAN ΔSCF core-level binding energy from a ground state and a core-hole run, 2 runs: 12 min (81 atoms, 48 k-points) and 2.6 h (108 atoms, 32 k-points, spin-polarised) on 16 vCPUs.", "Together these used 63 vCPU-hours.", "Its runs, timed or not, include those on its reference."]}}